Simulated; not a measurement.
{"title": "A matched pair for the selective deposition of Si₃N₄: SiH₃(NSi₂H₆), with aniline as the inhibitor, on W(110) and on Si₃N₄", "precursor": "SiH₃(NSi₂H₆) [trisilylamine]", "inhibitor": "aniline", "co-reactant": "NH₃ [ammonia]", "series": ["Selective deposition: each precursor, after aniline, on two surfaces. The first is bare W(110), and the second is amorphous Si₃N₄ with 4.3 NH₂ and 4.3 NH per nm²"], "method": "Plane-wave PAW DFT, on periodic slabs. Learned potentials quenched any glass and proposed the poses and paths, and r²SCAN+rVV10 refined the lowest, so it gives the structures, bond lengths and charges. The other functionals' energies are single points on those structures, with hybrids only where the slab has a gap. A lower pose or path may exist, and only a few sorts of first reaction were searched. On a layer those were up to three sorts at what is left of the surface, and one attack on the inhibitor.", "known_errors": "Such calculations failed our test of whether they predict a measured selectivity. A kinetic rule, which we fixed beforehand, turned their energies into a call of growth on one surface, on the other, or with no selectivity. It was right for 22 of 50 published cases (44%), where always saying “no selectivity” is right for 25. Of the 25 selective cases it got 6 and had 3 backwards, and it called 9 of the other 25 selective. Where all the functionals agreed it was right for 19 of 38. On 24 further cases it got 11, as does that same guess. This tests the slabs, the energies and that rule together, and says nothing of any one energy's accuracy. The simpler comparisons of rates that are given here weren't tested themselves, and neither they nor the methods' agreement should be read as a forecast of whether or where a film grows. Each surface is one small, ideal patch, which is taken to stay as it is. A rate is that of the most reactive site that was found, however scarce, so a face with few such sites can seem as reactive as one with many. Steps, grain boundaries, dirt, later reactions, the precursor's decomposition in the gas and the growth of nuclei are left out, so a ratio of first steps' rates isn't a film's selectivity. This method's transition states missed our check against measurements: r²SCAN+rVV10 put 18 of 19, mostly of small molecules on silicon and metals, lower against the gas than experiments do, and was off by 0.38 eV on average (76% of their mean size, or 3.7 decades in a rate at 250 °C), and rev-vdW-DF2 by 0.30 eV (59%). A second check judged r²SCAN+rVV10's mean errors by pass marks that we fixed beforehand. Its measurements are mostly of small molecules, and its desorptions mostly of weakly bound ones, near 200 K. The 55 free-energy barriers to desorption from metals were 22% off, mostly too high, which passes, but is no better than guessing one value for all (rev-vdW-DF2 was 30% off, mostly too low, and misses). Without Au and Ag r²SCAN+rVV10's error is 32%, which would miss. The 31 on bare oxides and graphite were 18% off, which passes (rev-vdW-DF2 was 29% off, and misses). The 20 prefactors of desorption were 1.5 decades off, mostly too high, which only just passes, but is no better than guessing one value for all. The 16 free-energy barriers to a first reaction on metals were 26% off, mostly too low, which misses (rev-vdW-DF2 was 26% off, mostly too low, and misses). The 14 free-energy barriers to a layer's decomposition on metals were 51% off, mostly too high, which misses, and is no better than guessing one value for all (rev-vdW-DF2 was 50% off, and misses). The worst was four times too high, in a perfect layer that left its fragments no free site, and 3 more layers gave no value. The 10 chances that a precursor reacts at a collision were 4.2 decades off, too high in 8, which misses, and is no better than guessing one value for all (rev-vdW-DF2 was 4.0 decades off, too high in 8, and misses). About half of those references are our estimates from the dose that saturates a face, whereas the calculation is for its best site. The 12 chances that H₂ or CH₄ reacts at a collision with a metal were 1.6 decades off, too high in 12, which passes (rev-vdW-DF2 was 1.0 decades off, too high in 10, and passes). The 43 full layers' densities were 27% off, which misses. On metals the outcome was right for 42 of 43 molecules that react on heating, and 18 of 27 that leave whole, which misses. Another 5 of its slowest cases hadn't ended. No rate was checked for a precursor of Mo, Ru or Hf, on a native oxide, or for any precursor on a layer. The Si₃N₄ slab isn't in its lowest form. The values here count from the slab as it was prepared, unless they say otherwise.", "definitions": "Energies are electronic ones, in eV, with no zero-point term. A binding energy, a top and a reaction energy count from the surface and the molecule apart, and are negative where they lie lower. A reaction's top is its highest saddle, or what stands in for one, and its products may lie higher still. Its barrier is that top above the whole molecule's bound state, as it's given. No barrier was searched between that state and the gas or a path's start, so the desorption barrier is taken as the binding's size. A reaction's values are those of the site where its path was followed, and its product may lie lower at another. A table of the fastest reaction's rates takes each method's own fastest at each temperature. But on a layer each reaction's way in from the gas was followed too, and gives the top where it's the harder step. A layer's loss counts from the intact layer, with any co-reactant apart. It's that of one of the better-held molecules, so a weaker one may go sooner, and the last ones later. A method that has no value for it is given r²SCAN+rVV10's in the fates. Those and the uptakes are a freshly dosed layer's, before any co-reactant. A star marks what is bound to the surface, and ·H a molecule or ligand that has taken up a hydrogen.", "rates": {"about": "Rates are by transition-state theory, from each named method's energies on r²SCAN+rVV10's structures, with a value for each temperature. The spread is the range of the methods' logarithms. rev-vdW-DF2 and optB88-vdW are close kin, so their agreement shows little. Gases are ideal, with their translation, rigid rotation, symmetry number and spin. Calculated vibrations are r²SCAN+rVV10's harmonic ones, of the whole molecule and of the surface's light atoms that it engages. A small imaginary one counts as real, and any under 50 cm⁻¹ is raised to that. Vibrations from the clean face are r²SCAN+rVV10's harmonic ones for the same sort of state without the inhibitor, so they leave out any entropy that crowding takes. Estimated vibrations come from a rule of ours, which turns a gas's rigid motions into soft vibrations and is fitted to calculated ones, so their prefactors are only typical ones. On 919 calculated states, most of them outside that fit, it misses the free energy's thermal part by 12% on average (about 13-fold in a rate at 280 °C), and by far more with bulky ligands, so it's shifted to match a like calculated state where there is one. Every site is taken to cover 0.2 nm², to match the calculated one, to ignore its neighbours and to trap each molecule that strikes it while it's empty. Desorption follows from that by detailed balance. “At once” marks a constant over kT/h, about 10¹³ s⁻¹, where this theory fails and no spread is given. A reaction's rate is how fast an unreacted site is converted for good, if that were its only reaction. A product can fall back until its by-product leaves, or until a further step uses it up, which is assumed to take a second. Only the time that a site spends unreacted is counted, unless a reaction's note says otherwise, so a rate can exceed that step's. A reaction with no barrier, whose product lies below the bound molecule, is taken straight from the gas, with no wait as that molecule, so its rate is an upper limit. A layer's group that leaves as a molecule counts as lost only once it's in the gas. An H atom that splits off an arriving molecule on a metal is assumed not to return. The rate includes the wait for a molecule, so it can't exceed the collisions, and methods that all reach that limit may still differ on the barrier. Tunnelling, other conformers and a weakly bound molecule's free gliding are left out, so the spread isn't the whole error. These are single steps on an ideal face, and not rates of growth.", "celsius": [150, 250, 350], "pressures_Pa": {"precursor": 10, "inhibitor": 100, "co-reactant": 100}}, "surfaces": {"W(110)": {"is": "bare W(110)", "work_function_eV": {"r²SCAN+rVV10": 4.99}}, "Si₃N₄": {"is": "amorphous Si₃N₄ with 4.3 NH₂ and 4.3 NH per nm²", "note": "This is one patch of 1.2 nm² of one glass, whose sites differ from each other and from other patches'. Its top has tetrahedra that share an edge, which may be unusually reactive.", "slab's_band_edges_from_the_vacuum_eV": {"r²SCAN+rVV10": {"highest_filled": -4.53, "lowest_empty": -0.76}, "HSE06-D3(BJ)": {"highest_filled": -5.15, "lowest_empty": -0.75}}}}, "precursor_on_the_clean_surfaces": {"W(110)": {"cell": "1.13 nm², 64 atoms before the gas, 3×3 k-points and 510 eV", "whole_molecule": {"held_by": "7 bonds between its Si and the face's W, 6 bonds between its H and the face's W and 1 bond between its N and the face's W", "shortest_distances_Å": {"its Si to the face's W": 2.52, "its H to the face's W": 1.82, "its N to the face's W": 2.26}, "its_most_stretched_bond": "Si–H, by 19%", "bader_charge_of_the_bound_molecule_e": -1.58, "binding_energy_eV": {"r²SCAN+rVV10": -6.92, "rev-vdW-DF2": -5.99, "optB88-vdW": -5.37, "spread": "1.55 eV (22%)"}, "vibrations": "calculated", "desorption": {"log10_prefactor_per_second_at_250_C": 21.5, "log10_rate_constant_per_second": {"r²SCAN+rVV10": [-62.4, -46.3, -35.5], "rev-vdW-DF2": [-51.3, -37.3, -27.9], "optB88-vdW": [-43.9, -31.4, -22.9], "spread": [18.5, 14.9, 12.6]}}}, "fastest_reaction_by_r²SCAN+rVV10_at_250_C": {"equation": "SiH₃(NSi₂H₆) → SiH₂(NSi₂H₆)* + H*", "doubts": ["Some of these results are doubtful; see the notes after them."], "sort": "scission of its Si–H bond", "lengths_at_its_top_Å": {"Si–H, parting": 1.9}, "bader_charge_of_the_gas's_atoms_at_its_end_e": -1.86, "reaction_energy_eV": {"r²SCAN+rVV10": -7.32, "rev-vdW-DF2": -6.37, "optB88-vdW": -5.75, "spread": "1.57 eV (21%)"}, "vibrations": "calculated", "notes_on_the_results": {"doubts": ["By r²SCAN+rVV10 at 250 °C its H could return within a second, so its rate holds only if that H is carried off."]}}, "other_reactions": [{"equation": "SiH₃(NSi₂H₆) → SiH₃* + NSi₂H₆*", "r²SCAN+rVV10": {"reaction_energy_eV": -6.46}, "notes_on_the_results": {"doubts": ["At 250 °C its product mostly falls back."]}}, {"equation": "SiH₃(NSi₂H₆) → Si₃NH₇* + H* + H*, in which further bonds part too", "r²SCAN+rVV10": {"reaction_energy_eV": -5.54}, "notes_on_the_results": {"doubts": ["No barrier was found.", "Bonds other than its own changed too, and the energies include that."]}}]}, "Si₃N₄": {"cell": "1.16 nm², 105 atoms before the gas, 1×1 k-points and 510 eV", "whole_molecule": {"held_by": "no bond or hydrogen bond, going by distances", "shortest_distances_Å": {"its Si to the face's N": 2.56}, "its_most_stretched_bond": "Si–N, by 3%", "bader_charge_of_the_bound_molecule_e": -0.05, "binding_energy_eV": {"r²SCAN+rVV10": -0.69, "rev-vdW-DF2": -0.64, "optB88-vdW": -0.81, "HSE06-D3(BJ)": -0.91, "ωB97M-V": -0.79, "spread": "0.27 eV (39%)"}, "vibrations": "calculated", "desorption": {"log10_prefactor_per_second_at_250_C": 17.5, "log10_rate_constant_per_second": {"r²SCAN+rVV10": [10.5, 11.9, 12.8], "rev-vdW-DF2": [11.2, 12.4, "at once"], "optB88-vdW": [9.1, 10.7, 11.8], "HSE06-D3(BJ)": [7.9, 9.8, 11.0], "ωB97M-V": [9.4, 11.0, 12.0], "spread": [3.3, 2.6, null]}}}, "fastest_reaction_by_r²SCAN+rVV10_at_250_C": {"equation": "N–H* + SiH₃(NSi₂H₆) → N–SiH₂(NSi₂H₆)* + H₂", "doubts": ["Some of these results are doubtful; see the notes after them."], "sort": "exchange of its H with the face's N–H", "lengths_at_its_top_Å": {"N–H, parting": 1.02, "Si–H, parting": 1.5, "H–H, forming": 2.61, "Si–N, forming": 1.99}, "reaction_energy_with_the_by_product_in_the_gas_eV": {"r²SCAN+rVV10": -0.98, "rev-vdW-DF2": -0.9, "optB88-vdW": -1.07, "HSE06-D3(BJ)": -1.08, "ωB97M-V": -1.04, "spread": "0.18 eV (18%)"}, "desorption_barrier_of_the_by_product_eV": {"r²SCAN+rVV10": 0.08, "rev-vdW-DF2": 0.09, "optB88-vdW": 0.11, "HSE06-D3(BJ)": 0.11, "ωB97M-V": 0.1, "spread": "0.03 eV"}, "vibrations": "calculated and estimated", "log10_prefactor_per_second_at_250_C": 12.1, "notes_on_the_results": {"doubts": ["Another proposed path, which might be lower, came to nothing in DFT.", "Its top has no imaginary vibration among the atoms that were moved, so it's very flat, or needs more of the face to move."]}}, "other_reactions": [{"equation": "N–H* + SiH₃(NSi₂H₆) → N–SiH₃* + disilazane", "r²SCAN+rVV10": {"reaction_energy_with_the_by_product_in_the_gas_eV": -0.24}}]}}, "inhibitor_on_the_clean_surfaces": {"W(110)": {"cell": "1.13 nm², 64 atoms before the gas, 3×3 k-points and 510 eV", "whole_molecule": {"held_by": "10 bonds between its C and the face's W and 1 bond between its N and the face's W", "shortest_distances_Å": {"its C to the face's W": 2.19, "its N to the face's W": 2.28}, "its_most_stretched_bond": "C–C, by 6%", "bader_charge_of_the_bound_molecule_e": -1.12, "binding_energy_eV": {"r²SCAN+rVV10": -3.68, "rev-vdW-DF2": -3.2, "optB88-vdW": -2.91, "spread": "0.77 eV (21%)"}, "vibrations": "calculated", "desorption": {"log10_prefactor_per_second_at_250_C": 19.5, "log10_rate_constant_per_second": {"r²SCAN+rVV10": [-24.6, -16.1, -10.4], "rev-vdW-DF2": [-18.8, -11.5, -6.5], "optB88-vdW": [-15.3, -8.7, -4.2], "spread": [9.3, 7.4, 6.2]}}}, "fastest_reaction_by_r²SCAN+rVV10_at_250_C": {"equation": "aniline → NHPh* + H*, by N–H scission", "doubts": ["Some of these results are doubtful; see the notes after them."], "sort": "scission of its N–H bond", "lengths_at_its_top_Å": {"N–H, parting": 1.38}, "bader_charge_of_the_gas's_atoms_at_its_end_e": -1.82, "vibrations": "calculated", "log10_prefactor_per_second_at_250_C": 13.5, "notes_on_the_results": {"doubts": ["By r²SCAN+rVV10 at 250 °C its H could return within a second, so its rate holds only if that H is carried off.", "Its reaction energy is that of a lower form of the product, to which no way was calculated."]}}, "other_reactions": [{"equation": "aniline → C₆H₆N* + H*, by C–H scission"}]}, "Si₃N₄": {"cell": "1.16 nm², 105 atoms before the gas, 1×1 k-points and 510 eV", "whole_molecule": {"held_by": "1 hydrogen bond between its H and the face's N", "shortest_distances_Å": {"its H to the face's N": 2.11}, "bader_charge_of_the_bound_molecule_e": -0.02, "binding_energy_eV": {"r²SCAN+rVV10": -0.89, "rev-vdW-DF2": -0.82, "optB88-vdW": -0.97, "HSE06-D3(BJ)": -0.98, "ωB97M-V": -0.91, "spread": "0.16 eV (18%)"}, "vibrations": "calculated", "desorption": {"log10_prefactor_per_second_at_250_C": 17.1, "log10_rate_constant_per_second": {"r²SCAN+rVV10": [7.8, 9.6, 10.8], "rev-vdW-DF2": [8.7, 10.3, 11.4], "optB88-vdW": [6.8, 8.8, 10.1], "HSE06-D3(BJ)": [6.8, 8.8, 10.1], "ωB97M-V": [7.6, 9.4, 10.7], "spread": [1.9, 1.5, 1.3]}}}, "fastest_reaction_by_r²SCAN+rVV10_at_250_C": {"equation": "aniline → NHPh* + H*, by N–H scission, opening one of the face's Si–N bonds", "sort": "scission of its N–H bond", "lengths_at_its_top_Å": {"N–H, parting": 1.36, "N–Si, parting": 1.89, "H–N, forming": 1.26, "N–Si, forming": 2.05}, "bader_charge_of_the_gas's_atoms_at_its_end_e": -0.46, "vibrations": "calculated", "log10_prefactor_per_second_at_250_C": 11.9}, "other_reactions": [{"equation": "NH₂* + aniline → NHPh* + NH₃", "r²SCAN+rVV10": {"reaction_energy_with_the_by_product_in_the_gas_eV": -0.27}}]}}, "inhibitor_layers": {"W(110)": {"form": "a layer of C₆H₆N from aniline, held by N–W and C–W bonds (aniline → C₆H₆N* + ½ H₂)", "molecules_in_the_cell": 4, "molecules_per_nm2": 2.7, "height_Å": 3.5, "bonds_to_the_face": {"N–W": {"for_each_molecule": 2.0, "mean_Å": 2.21}, "C–W": {"for_each_molecule": 6.0, "mean_Å": 2.4}}, "share_of_the_face_hidden_from_above": 0.9, "widest_opening_from_above_Å": 1.9, "widest_opening_with_one_missing_Å": 4.2, "energy_of_adding_the_first_eV": {"r²SCAN+rVV10": -3.16, "rev-vdW-DF2": -2.84, "optB88-vdW": -2.62, "spread": "0.54 eV (17%)"}, "loss_by_NH₃": {"equation": "C₆H₆N* + NH₃ → aniline + NH₂*", "doubts": ["Some of these results are doubtful; see the notes after them."], "note": "In r²SCAN+rVV10 its top is crossed far faster than this, and the rate is set by the escape of what leaves.", "vibrations": "calculated", "notes_on_the_results": {"doubts": ["This is of NH₃'s binding. The face has rearranged under the bound molecule, in that 1 of its W–C bonds parted. The binding includes that, and no barrier to it was searched for.", "The layer is crowded, in that its weakest molecule gains 1.6 eV less than a lone one in r²SCAN+rVV10. Any one molecule's loss can relieve that, so a fast loss may only thin the layer."]}}}, "Si₃N₄": {"no_layer": "No layer was built, since by r²SCAN+rVV10 the whole molecule leaves within a second even at 100 °C, and no reaction that was found would leave a lasting product within an hour at 1 kPa and up to 400 °C."}}, "precursor_on_a_full_layer": {"W(110)": {"cell": "1.48 nm², with 136 atoms in the slab and its layer, 2×2 k-points and a cutoff of 510 eV", "whole_molecule": {"held_by": "no bond or hydrogen bond, going by distances", "shortest_distances_Å": {"its Si to an inhibitor's C": 3.47}, "height_of_its_Si_above_the_undisturbed_layer's_highest_heavy_atom_Å": -0.1, "bader_charge_of_the_bound_molecule_e": -0.02, "binding_energy_eV": {"r²SCAN+rVV10": -0.65, "rev-vdW-DF2": -0.61, "optB88-vdW": -0.79, "spread": "0.18 eV (28%)"}, "vibrations": "estimated", "desorption": {"log10_prefactor_per_second_at_250_C": 16.1, "log10_rate_constant_per_second": {"r²SCAN+rVV10": [9.7, 10.9, 11.7], "rev-vdW-DF2": [10.2, 11.3, 12.1], "optB88-vdW": [8.0, 9.6, 10.6], "spread": [2.2, 1.7, 1.5]}}}, "other_reactions": [{"equation": "SiH₃(NSi₂H₆) → SiH₃* + NSi₂H₆*, where the product has changes beyond this equation (1 H parted from the Si and 1 Si–H bond parted)", "doubts": ["Some of these results are doubtful; see the notes after them."], "r²SCAN+rVV10": {"reaction_energy_eV": -1.72}, "notes_on_the_results": {"doubts": ["At 250 °C its product mostly falls back.", "Its saddle wasn't followed down to the reactants and the products.", "Other bonds changed too, or an inhibitor was pushed up, and the energies include that."]}}, {"doubts": ["Some of these results are doubtful; see the notes after them."], "r²SCAN+rVV10": {"reaction_energy_with_the_by_product_in_the_gas_eV": -0.9}, "notes_on_the_results": {"doubts": ["Its top is a constrained structure, and no saddle.", "Its top is a structure with its reacting bonds held near the proposed lengths, since DFT's own scan from there met no smooth crest (a tenth of such scans rose by over 0.2 eV and then fell).", "Other bonds changed too, or an inhibitor was pushed up, and the energies include that."]}}], "notes_on_the_results": {"doubts": ["The whole precursor binds more strongly once it has entered between the inhibitors, which is listed as a reaction."]}}}, "precursor_on_a_layer_with_one_molecule_missing": {"W(110)": {"cell": "1.48 nm², with 123 atoms in the slab and its layer, 2×2 k-points and a cutoff of 510 eV", "not_searched": ["No further reaction was searched, since in the learned potential the precursor reacts freely with the face itself."], "whole_molecule": {"held_by": "bonding of its Si to the face's W and bonding of its H to the face's W", "shortest_distances_Å": {"its Si to the face's W": 2.48}, "height_of_its_Si_above_the_undisturbed_layer's_highest_heavy_atom_Å": -0.6, "bader_charge_of_the_bound_molecule_e": -0.93, "binding_energy_eV": {"r²SCAN+rVV10": -3.78, "rev-vdW-DF2": -3.28, "optB88-vdW": -3.12, "spread": "0.66 eV (17%)"}, "vibrations": "estimated", "desorption": {"log10_prefactor_per_second_at_250_C": 21.6, "log10_rate_constant_per_second": {"r²SCAN+rVV10": [-23.2, -14.6, -8.8], "rev-vdW-DF2": [-17.3, -9.8, -4.8], "optB88-vdW": [-15.4, -8.3, -3.5], "spread": [7.8, 6.3, 5.3]}}}, "fastest_reaction_by_r²SCAN+rVV10_at_250_C": {"equation": "SiH₃(NSi₂H₆) → its products* (Si–H parted)", "doubts": ["Some of these results are doubtful; see the notes after them."], "sort": "the reaction of a pose as DFT relaxed it", "reaction_energy_eV": {"r²SCAN+rVV10": -4.48, "rev-vdW-DF2": -3.91, "optB88-vdW": -3.59, "spread": "0.89 eV (20%)"}, "vibrations": "estimated", "notes_on_the_results": {"doubts": ["No barrier was found on the path to its product, so its rate is an upper limit.", "That nothing hinders its way from the gas is the learned potential's finding alone."]}}}}, "comparison": {"about": "These are calculated steps on ideal slabs, and no forecast of whether or where a film grows, even where the methods agree. A rule that we built on such steps called 22 of 50 published cases of selective deposition rightly (44%), where always saying “no selectivity” gets 25. What follows comes from the same states as the rates above. The precursor's uptake is how often an empty site gains it for at least a second. Where the bound molecule stays that long, every collision is assumed to count, less any that a calculated saddle before that state turns back. Otherwise it's the collisions times the chance of its likeliest reaction that leaves its central atom there. It has a range where a product can fall back or carry that atom off, or where the whole molecule, if it ignored its neighbours, would fill most sites but leaves within a second, as the further step that uses that state up takes a second or no time. Where r²SCAN+rVV10 has a by-product leave within that second, its calculated exit is the further step, and gives no range. By our own criterion the inhibitor stays where a lone molecule takes the layer's form within 100 s at 100 Pa, and then can't return to the gas within a second. A form that loses an H to a metal, or an acidic one to a bare metallic nitride's N or a metal's adsorbed O (whose hop to the metal is assumed), stays instead unless it's over 0.2 eV uphill in free energy, with that H adsorbed or gone as H₂ at 0.1 Pa, and always where we lack the H's energy. The layer is then taken to be complete, unless heat removes one of its molecules, or takes one over the top of a scission on a metal (other than a β hydrogen's), within a second, which may only thin it, and the precursor then has no rate. Nor has it where a form that wouldn't last crosses such a top, or loses one of two fragments other than H, sooner than it returns to the gas. Otherwise, where no form stays the surface is taken to be clean, though a few molecules may still break there, and where only another form does, whose layer wasn't calculated, the precursor has no rate. A layer is full by our own cut-off on what a further molecule gains, and a missing molecule's site is as it was before the inhibitor came. Further bonds, cross-links and reactions of a molecule's leftover ligands are left out, and only a few sorts of loss were searched. A form that has given off a by-product is assumed not to return, though on a hydroxylated oxide it might, by taking a neighbouring OH's proton.", "the_inhibitor's_fate": {"W(110)": {"note": "These leave out its decomposition, which has no calculated rate.", "r²SCAN+rVV10": ["stays unless it decomposes", "stays unless it decomposes", "stays unless it decomposes"], "rev-vdW-DF2": ["stays unless it decomposes", "stays unless it decomposes", "stays unless it decomposes"], "optB88-vdW": ["stays unless it decomposes", "stays unless it decomposes", "stays unless it decomposes"]}, "Si₃N₄": {"r²SCAN+rVV10": ["reacts too slowly to stay", "reacts too slowly to stay", "reacts too slowly to stay"], "rev-vdW-DF2": ["reacts too slowly to stay", "reacts too slowly to stay", "reacts too slowly to stay"], "optB88-vdW": ["reacts too slowly to stay", "reacts too slowly to stay", "reacts too slowly to stay"], "HSE06-D3(BJ)": ["reacts too slowly to stay", "reacts too slowly to stay", "reacts too slowly to stay"], "ωB97M-V": ["reacts too slowly to stay", "reacts too slowly to stay", "reacts too slowly to stay"]}}, "log10_of_the_precursor's_uptake_on_W(110)_over_that_on_Si₃N₄": {"without the inhibitor": {"r²SCAN+rVV10": [9.0, 8.3, 7.8], "rev-vdW-DF2": [9.9, 9.0, 8.4], "optB88-vdW": [8.4, 7.8, 7.4], "spread": [1.5, 1.2, 1.0]}}, "at_250_C": {"the inhibitor": "By r²SCAN+rVV10, on W(110) the inhibitor stays unless it decomposes, and on Si₃N₄ it reacts too slowly to stay. On W(110) no rate is given for the layer's loss by heat.", "without the inhibitor": "By r²SCAN+rVV10, on W(110) the precursor binds by 6.9 eV and stays, and is assumed to be taken up at every collision, which is an upper limit, as any barrier on its way in is left out. On Si₃N₄ the precursor is taken up by reacting (N–H* + SiH₃(NSi₂H₆) → N–SiH₂(NSi₂H₆)* + H₂), at about 10^-4 s⁻¹. On Si₃N₄ that reaction may have an easier way than the one that is given, so the rate may be too low. Its calculated uptake is at least tenfold faster on W(110) by all 3 methods."}}, "run_times": {"about": "Measured hours of all the calculations that this pair draws on, most of which other records share. A card is a GPU.", "programs": ["dft", "dft", "PET-MAD-S 1.6.0", "simple-dftd3 1.7"], "r²SCAN+rVV10": {"core_hours": 876.23}, "rev-vdW-DF2": {"core_hours": 127.47}, "optB88-vdW": {"core_hours": 160.05}, "HSE06-D3(BJ)": {"core_hours": 14.03, "card_hours": 0.05}, "ωB97M-V": {"core_hours": 25.71, "card_hours": 0.08}, "searches, and other runs": {"core_hours": 394.69, "card_hours": 0.25}}}